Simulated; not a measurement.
{"formula": "Sc2NiAu", "space_group": "Fm-3m", "property": "orbital make-up of the electronic states", "method": {"name": "r²SCAN, with Löwdin's projections of the states", "program": "our DFT code", "known_error": "In our tests on 61 crystals, our DFT code and VASP agreed within 0.05 eV on a centre and 1 point on a share nine times in ten, but another choice of orbitals often changes a share by 10 to 60% of itself, and typically moves a centre by 0.1 eV, or by 0.3 for an early metal's d and 0.7 for a metal's p."}, "notes": ["Our DFT code projects the states on free atoms' orbitals, made orthogonal by Löwdin's method, and our own script averages over energy, so counts and shares are approximate.", "A shell's centre is the mean energy of the middle 80% of its filled states, over all its element's atoms, and its marks are the means around their 10% and 90% points. Its count includes its share of the bonds, so a formally empty shell has one too.", "Energies are from the Fermi level, and states are counted down to −12 eV, or −17 for Sc 3d. A shell may have gaps between its marks, so its centre is a mean and needn't be a level. Weight in a distant band can pull a mark far out, and the centre too.", "Densities of states are of both spins, and are converged to about 5%, except beside narrow peaks and in dips. Those at the Fermi level are averaged over about 0.1 eV, so beside a steep edge they take in its tail.", "The rest of the states lies in shells that aren't named, such as most elements' outer s, or in no orbital, as between the atoms. Most metals' empty p shells aren't projected on, so their neighbours' counts and shares take in part of that weight.", "The d shell of Sc is wide enough to take in part of the neighbours' states, so its weight in the filled states and at the Fermi level can be too high.", "These states are calculated without spin–orbit coupling, which would split Au 5d."], "structure": {"cell": {"a": 6.556}, "sites": [["Sc", "8c", 0.25, 0.25, 0.25], ["Ni", "4a", 0, 0, 0], ["Au", "4b", 0.5, 0.5, 0.5]], "relaxed_in": "r²SCAN", "starting_structure": "a calculated one from the Alexandria database"}, "values": {"filled_shells": {"Sc 3d": {"electrons_per_atom": 1.9, "centre_eV": -2.3, "lower_mark_eV": -5.6, "upper_mark_eV": -0.3}, "Ni 3d": {"electrons_per_atom": 8.9, "centre_eV": -1.8, "lower_mark_eV": -2.2, "upper_mark_eV": -1.1}, "Au 5d": {"electrons_per_atom": 9.5, "centre_eV": -5.55, "lower_mark_eV": -5.9, "upper_mark_eV": -4.8}}, "states_at_the_fermi_level_per_eV_per_atom": 0.7, "mean_states_per_eV_per_atom_in_ranges_from_the_fermi_level": {"−1.5 to 0 eV": 0.65, "−0.3 to 0 eV": 0.7, "0 to 0.3 eV": 0.65, "0 to 1.5 eV": 1.01}, "shares_at_the_fermi_level_percent": {"Sc 3d": 47, "Ni 3d": 20, "Au 5d": 4, "the rest": 29}, "states_at_the_fermi_level_per_eV_per_atom_of_its_element": {"Sc 3d": 0.67, "Ni 3d": 0.55, "Au 5d": 0.11}}, "ground_state": {"method": "r²SCAN", "program": "our DFT code", "energy_above_hull_meV_per_atom": 45, "magnetic_order": "none"}, "notes_on_the_results": {"notes": ["Within 1.5 eV of the Fermi level the density of states, per eV and atom and averaged over about 0.1 eV, is highest (1.98) at +1.00 eV. It stays above half of that from +0.63 to +1.13 eV. Within 1.5 eV of the Fermi level it is lowest (0.43) at −1.15 eV."]}, "run_times": {"this_property": ["Our DFT code, r²SCAN single point with density of states (4 atoms, 9×9×9 k-mesh, 17×17×17 k-mesh for the density of states): 12 s on 4 vCPUs (Intel Xeon)."]}}